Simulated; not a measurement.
{"formula": "Lu2NiTiO6", "space_group": "R-3", "property": "magnetic ground state among collinear orders", "method": {"name": "r²SCAN+U (U = 2.4 eV on Ni and 1.4 eV on Ti)", "program": "dft", "known_error": "On oxides and halides with a U in our tests, it told rightly whether a magnet has a net moment or is an antiferromagnet in 158 of 184, missed measured ordered moments by 0.3 μB on average, and gave an order to 10 of 11 that really have none. Its competing phases and elements may have used any of our builds. Put on one zero, their energies agreed within 0.13 meV per atom in nine of ten, but about one magnetic run in fifty ended in another state."}, "notes": ["The moments are spins alone, and a site's is that within a sphere whose radius is about 0.4 of its atom's shortest bond.", "In our tests on oxides of divalent Mn or Ni, the gap in r²SCAN with a U was mostly too narrow, by up to 1.8 eV."], "caution": "Some of these results are doubtful; see the notes after them.", "structure": {"cell": {"a": 5.434, "c": 13.355}, "sites": [["Lu", "6c", 0, 0, 0.2749], ["Ni", "3a", 0, 0, 0], ["Ti", "3b", 0, 0, 0.5], ["O", "18f", 0.0253, 0.4058, 0.2544]], "relaxed_in": "r²SCAN+U (U = 2.4 eV on Ni and 1.4 eV on Ti)", "starting_structure": "a calculated one from the Alexandria database"}, "values": {"magnetic_order": "antiferromagnetic", "kind_of_order_is_decided_in_this_method": true, "net_moment_μB_per_formula_unit": 0.0, "site_moments_μB": {"Ni": [1.7, -1.7], "O": [0.03, -0.03]}, "list_of_orders": [{"order": "the ground state's order (spins opposed in half of the Ni–Ni pairs at 5.44 Å)", "energy_meV_per_magnetic_atom": -3.9}, {"order": "spins opposed in 2/3 of the Ni–Ni pairs at 5.44 Å", "energy_meV_per_magnetic_atom": -0.7}, {"order": "parallel spins", "energy_meV_per_magnetic_atom": 0}, {"order": "no moments", "energy_meV_per_magnetic_atom": 2415}]}, "ground_state": {"method": "r²SCAN+U", "program": "dft", "energy_above_hull_meV_per_atom": 92}, "notes_on_the_results": {"notes": ["By their coarse meshes of k-points, the list's energies can be several meV off.", "Spins are opposed in half of the Ni–Ni pairs at 5.44 Å and in all at 7.69 Å. The spins form alternating (101) layers, 4.4 Å apart.", "This is the lowest state found from five collinear starts. The list's distances and energies, per Ni, are from rougher runs with fewer k-points, on the structure relaxed from parallel spins. With the full k-points, and relaxed only where that promised a gain, this state lies 3.9 meV per Ni below parallel spins. Relaxing this order promised next to no gain, so its structure is the one to which the parallel start relaxed. In the list, the state at +2415 is a metal."]}}